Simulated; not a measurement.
{"formula": "Fe2ZrAl", "space_group": "Fm-3m", "property": "orbital make-up of the electronic states", "method": {"name": "r²SCAN, with Löwdin's projections of the states", "program": "our DFT code", "known_error": "In our tests on 61 crystals, our DFT code and VASP agreed within 0.05 eV on a centre and 1 point on a share nine times in ten, but another choice of orbitals often changes a share by 10 to 60% of itself, and typically moves a centre by 0.1 eV, or by 0.3 for an early metal's d and 0.7 for a metal's p."}, "notes": ["Our DFT code projects the states on free atoms' orbitals, made orthogonal by Löwdin's method, and our own script averages over energy, so counts and shares are approximate.", "A shell's centre is the mean energy of the middle 80% of its filled states, over all its element's atoms, and its marks are the means around their 10% and 90% points. Its count includes its share of the bonds, so a formally empty shell has one too.", "Energies are from the Fermi level, and states are counted down to −12 eV, or −17 for Zr 4d and Al 3p. A shell may have gaps between its marks, so its centre is a mean and needn't be a level. Weight in a distant band can pull a mark far out, and the centre too.", "Densities of states are of both spins, and are converged to about 5%, except beside narrow peaks and in dips. Those at the Fermi level are averaged over about 0.1 eV, so beside a steep edge they take in its tail.", "The rest of the states lies in shells that aren't named, such as most elements' outer s, or in no orbital, as between the atoms. Most metals' empty p shells aren't projected on, so their neighbours' counts and shares take in part of that weight.", "The remaining notes are on the crystal's structure and ground state.", "r²SCAN puts the magnetic metals Cr, Fe and Co too low in energy beside many of their compounds, so one that has been made can seem unstable, most of all where that element is among its competing phases.", "r²SCAN can give a metal moments that are too large, or that the real one lacks, and can choose the wrong order."], "caution": "The crystal's structure or ground state is in some doubt; see the notes after the results.", "structure": {"cell": {"a": 6.183}, "sites": [["Fe", "8c", 0.25, 0.25, 0.25], ["Zr", "4a", 0, 0, 0], ["Al", "4b", 0.5, 0.5, 0.5]], "relaxed_in": "r²SCAN", "starting_structure": "a calculated one from the Open Quantum Materials Database"}, "values": {"filled_shells": {"Fe 3d": {"electrons_per_atom": 6.8, "centre_eV": -2.14, "lower_mark_eV": -3.7, "upper_mark_eV": -0.5}, "Zr 4d": {"electrons_per_atom": 3.4, "centre_eV": -2.21, "lower_mark_eV": -4.8, "upper_mark_eV": -0.5}, "Al 3p": {"electrons_per_atom": 2.6, "centre_eV": -2.86, "lower_mark_eV": -5.0, "upper_mark_eV": -0.8}}, "states_at_the_fermi_level_per_eV_per_atom": 0.98, "mean_states_per_eV_per_atom_in_ranges_from_the_fermi_level": {"−1.5 to 0 eV": 1.18, "−0.3 to 0 eV": 0.9, "0 to 0.3 eV": 0.91, "0 to 1.5 eV": 0.59}, "shares_at_the_fermi_level_percent": {"Fe 3d": 74, "Zr 4d": 13, "Al 3p": 5, "the rest": 8}, "states_at_the_fermi_level_per_eV_per_atom_of_its_element": {"Fe 3d": 1.46, "Zr 4d": 0.51, "Al 3p": 0.19}}, "ground_state": {"method": "r²SCAN", "program": "our DFT code", "energy_above_hull_meV_per_atom": 170, "magnetic_order": "antiferromagnetic"}, "notes_on_the_results": {"notes": ["Within 1.5 eV of the Fermi level the density of states, per eV and atom and averaged over about 0.1 eV, is highest (1.71) at −0.75 eV. It stays above half of that from −1.68 to −0.33 eV, which reaches beyond those 1.5 eV. Within 1.5 eV of the Fermi level it is lowest (0.36) at +0.70 eV.", "The remaining notes are on the crystal's structure and ground state.", "In its magnetic order, a distortion strains the crystal by up to 1.7%, which is averaged out in the structure that is given."]}, "run_times": {"this_property": ["Our DFT code, r²SCAN single point with density of states (8 atoms, 384 k-points, 2,475-point k-mesh for the density of states, spin-polarised): 25 s on 16 vCPUs (Intel Xeon)."]}}